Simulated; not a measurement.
{"formula": "CaLa2P", "space_group": "R-3m", "property": "altermagnetism and spin splitting", "method": {"name": "r²SCAN+rVV10", "program": "dft", "known_error": "Its classing of a given order agreed with a second analysis for all 137 antiferromagnets in our tests, so it is as sure as the calculated order and structure."}, "caution": "The crystal's structure or ground state is in some doubt; see the notes after the results.", "values": {"is_altermagnet": false, "largest_spin_moment_within_a_sphere_μB": 0.16}, "structure": {"cell": {"a": 4.126, "c": 29.518}, "sites": [["Ca", "3a", 0, 0, 0], ["La", "6c", 0, 0, 0.2236], ["P", "3b", 0, 0, 0.5]], "relaxed_in": "r²SCAN+rVV10", "starting_structure": "a calculated one from the Alexandria database"}, "ground_state": {"method": "r²SCAN+rVV10", "program": "dft", "energy_above_hull_meV_per_atom": 61, "magnetic_order": "antiferromagnetic"}, "notes_on_the_results": {"notes": ["In the calculated order, spins are opposed in 1/3 of the La–La pairs at 4.12 Å and in all at 5.83 Å. The real crystal's pattern can be another.", "It isn't an altermagnet, since a translation takes one spin's atoms to the other's, which makes the two spins' bands the same at every k-point. None of the orders that were searched is one.", "The remaining notes are on the crystal's structure and ground state.", "Only some starts reach its moments, and DFT often gives such a metal moments that the real one lacks, so this one's may not be real."]}}